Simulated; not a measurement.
{"formula": "AlO(OH)", "space_group": "Pnma", "property": "the elastic constants, and the bulk, shear and Young's moduli", "method": {"name": "small strains, starting from the crystal as relaxed in PBE", "program": "our DFT code", "run_in": "PBE", "as_run": ["Our DFT code strained the relaxed crystal, in PBE."], "in_general": "The cell is strained slightly along each independent direction, its atoms are relaxed, and the elastic constants are read from the stresses, in the ground state's own method and magnetic order. The moduli are Hill's means for a dense polycrystal at 0 K. They say how a perfect crystal gives at first, and nothing of when it yields or breaks. Our DFT code, VASP or ABINIT gives the forces and stresses, and our own scripts fit the constants to them. Outside our DFT code they also relax the atoms, and they correct VASP's stress for its cutoff."}, "notes": ["Our DFT code strained the relaxed crystal, in PBE."], "values": {"bulk_modulus_in_GPa": 142, "shear_modulus_in_GPa": 110, "Young's_modulus_in_GPa": 262}, "structure": {"cell": {"a": 9.518, "b": 2.873, "c": 4.44}, "sites": [["Al", "4c", 0.144, 0.25, 0.0502], ["O", "4c", 0.3028, 0.25, 0.7961], ["O", "4c", 0.4447, 0.25, 0.3062], ["H", "4c", 0.4088, 0.25, 0.0924]], "relaxed_in": "PBE", "starting_structure": "a measured one from the Crystallography Open Database"}, "notes_on_the_results": {"notes": ["Elastic constants in GPa (atoms relaxed under strains of about 1%, x along a and y in the plane of a and b): C₁₁ = 302, C₁₂ = 88.9, C₁₃ = 64.5, C₂₂ = 363, C₂₃ = 43.1, C₃₃ = 241, C₄₄ = 90.3, C₅₅ = 111, C₆₆ = 118.", "A polycrystal, by Hill's mean: bulk modulus 142 GPa, shear modulus 110 GPa, Young's modulus 262 GPa, Poisson's ratio 0.19."]}, "run_times": {"this_calculation": ["Our DFT code, PBE relaxation in a fixed cell for the elastic constants, 6 runs (16 atoms, 160 k-points): from 5 s (5 steps) to 15 s (6 steps) on 16 vCPUs (AMD EPYC), summing to 44 s.", "Our DFT code, PBE relaxation in a fixed cell for the elastic constants (16 atoms, 160 k-points, 2 steps): 7 s on 4 vCPUs (AMD EPYC).", "Together these used 12 vCPU-minutes."]}}